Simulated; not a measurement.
{"formula": "SO3", "space_group": "P2_1/c", "property": "band gap", "method": {"name": "HSE06, without phonons or spin–orbit coupling, but for the values that name the coupling", "program": "dft"}, "notes": ["Coordinates of k are in the reciprocal axes of the conventional cell."], "values": {"band_gap_eV": 7.49, "gap_type": "indirect", "valence_top_at": "zone-boundary point k = (0.5, 0, 0)", "conduction_bottom_at": "Γ", "least_direct_gap_eV": 7.59, "least_direct_gap_at": "Γ", "band_gap_with_spin_orbit_eV": 7.49}, "structure": {"cell": {"a": 6.062, "b": 4.03, "c": 8.85, "beta": 109.95}, "sites": [["S", "4e", 0.1807, 0.024, 0.295], ["O", "4e", 0.0029, 0.2268, 0.6645], ["O", "4e", 0.2868, 0.1961, 0.4403], ["O", "4e", 0.2977, 0.6472, 0.7059]], "relaxed_in": "r²SCAN+rVV10", "starting_structure": "a measured one from the Crystallography Open Database"}, "ground_state": {"method": "r²SCAN+rVV10", "program": "dft", "energy_above_hull_meV_per_atom": 0, "band_gap_eV": 6.12, "magnetic_order": "none"}, "notes_on_the_results": {"notes": ["Spin–orbit coupling doesn't change the gap in r²SCAN on this structure, and so is taken not to change HSE06's.", "The remaining notes are on the crystal's structure and ground state.", "Its volume ends 8% smaller than in the measured structure from which it began. The calculation leaves out thermal and zero-point expansion."], "on_the_method": {"known_error": "In our tests on 19 crystals other than halides to which it gave over 6 eV, HSE06 missed the measured gap, mostly an edge of absorption, by 0.65 eV on average, and was usually too narrow."}}, "run_times": {"this_property": ["HSE06 single point with band energies (16 atoms, 45 k-points, bands at 1 k-point): 20 s on 16 vCPUs (AMD EPYC).", "r²SCAN single point (16 atoms, 50 k-points): 6 s on 4 vCPUs (AMD EPYC).", "r²SCAN single point (16 atoms, 200 k-points): 3 s on 16 vCPUs (AMD EPYC).", "r²SCAN single point with band energies (16 atoms, 50 k-points, bands at 112 k-points): 5 s on 16 vCPUs (AMD EPYC).", "r²SCAN single point with band energies (16 atoms, 50 k-points, bands at 21 k-points): 8 s on 4 vCPUs (AMD EPYC).", "r²SCAN+SOC single point with band energies (16 atoms, 50 k-points, with a search for the band edges): 2.3 min on 16 vCPUs (Intel Xeon).", "Together these used 45 vCPU-minutes.", "Of these, the runs added for a study of the band edges with spin–orbit coupling used 40 vCPU-minutes."]}}